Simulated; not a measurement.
{"material": "amorphous SiO₂/largely crystalline HfO₂ with an oxide layer of 75% B and 25% Ce", "family": "dipole layers between amorphous silica and largely crystalline hafnia", "design": {"dopant": "B", "codopant": "Ce", "share": 25}, "added_cations_1e14_per_cm2": {"B": 5.44, "Ce": 1.81}, "method": "Learned potentials made this structure. NEP89 quenched the two films, and PET-MAD relaxed them, and then, with every mass set to 25 u, melted the middle of the stack at 5000 K, held it at 3200 K for 4.5 ps, cooled it to 1400 K in 9 ps and then to 100 K, and relaxed it. r²SCAN at 500 eV (PAW, Γ point, dipole correction) then relaxed it for up to 12 steps, towards 0.12 eV/Å. Atoms tagged 0 stayed where the potentials put them, and those tagged 2 moved as one body. The undoped stacks' and crystalline oxides' values were calculated beforehand in the DFT code, with the same PAW files. A threshold shift is the vacuum step of a blank, which is the same stack with a layer of HfO₂, less this stack's.", "check_against_measurements": "This method missed its check: for six elements, differences between mean shifts were 0.32 V off, where 0.25 was allowed and predicting no change gives 0.44. That supports a large change's direction, and not its size. The other quantities are unchecked. No measured shift was compared for B. No measured shift was compared for Ce.", "limits": "There is no silicon channel, gate metal or fixed charge, and the layer was put at the interface by hand. The potentials have no explicit long-range electrostatics. PET-MAD's energies favour large dipoles more than r²SCAN's do, so it probably exaggerates differences between layers. The slab's free faces can set its gap. The melt's height is fixed by an assumed volume for each oxide, which the added thickness mostly repeats.", "note": "This is one small glass. Its step scatters from glass to glass by 0.6 to 1.2 V, depending on the layer, so only the mean of many is a prediction. A state's shares are as the DFT code divides it among the atoms, and another division would give other shares.", "zero_of_the_shifts": "The blank only adds HfO₂ to HfO₂, which should shift nothing, yet its vacuum step lies 0.26 ± 0.05 V from that of the stack with no layer, for an unknown cause. So the zero of these shifts is unsure by about that much, and those from the blank were mostly more negative than the measured ones.", "threshold_shift_of_all_cells_V": {"mean": -0.508, "standard_error": 0.073, "cells": 122, "mean_from_the_stack_with_no_layer": -0.241}, "r2SCAN": {"vacuum_step_hafnia_less_silica_eV": -1.502, "slab_gap_eV": 1.895, "highest_filled_state_shares": {"O": 0.94, "Si": 0.01, "Hf": 0.03, "B": 0.02, "Ce": 0.01}, "lowest_empty_state_shares": {"O": 0.03, "Si": 0.0, "Hf": 0.0, "B": 0.0, "Ce": 0.97}, "threshold_shift_V": -0.328, "largest_force_left_eV_per_angstrom": 0.105, "dopants": {"B": {"effective_coordination_number": 3.1, "oxygen_bond_angstrom": 1.389, "share_of_its_oxygens_on_Si": 0.24, "share_of_its_oxygens_on_Hf": 0.65}, "Ce": {"effective_coordination_number": 3.99, "oxygen_bond_angstrom": 2.18, "share_of_its_oxygens_on_Si": 0.12, "share_of_its_oxygens_on_Hf": 0.62}}, "Si_O_Si_bridges": 44, "oxygens_on_one_Si": 8, "O_O_bonds": 0}, "structure_from_the_learned_potentials": {"cell_angstrom": [10.5, 10.5, 29.0], "elements": "O O Si O O Si O O O O Si Si O Si O O Si Si Si O Si O O O Si Si O O O O Si Si O O O O Si O O O O O Si O Si Si O Si O O O O Si O O O O O O O O Si O Si Si Si O O Si O O O O O Hf O O O O O O Hf Hf Hf Hf O Hf Hf O O O O O O O Hf O Hf O O O O O O Hf O Hf Hf O O Hf O Hf O O O O O Hf Hf Hf O O Hf O O O Hf O O O Hf Hf O O Hf O O O O Hf Hf O O B O O B O B O O O O O O O Ce B O B O B O Ce", "tags": "100111001101111001110010100101000110100000010100001100010110011111110101211221212111122111112222212112211222112221221111111122221112212212112222111111111111111111111", "positions_angstrom": [[0.201, 6.702, 12.318], [4.109, 6.675, 7.405], [1.584, 4.051, 7.928], [9.658, 10.495, 11.891], [8.766, 5.919, 10.762], [1.592, 7.461, 12.018], [2.352, 7.379, 5.652], [8.678, 5.124, 7.545], [2.888, 1.676, 9.978], [8.807, 3.487, 9.655], [1.629, 8.667, 6.372], [9.105, 6.759, 12.112], [8.146, 10.268, 14.921], [1.958, 8.827, 9.522], [8.419, 8.225, 12.076], [1.655, 8.47, 7.998], [7.398, 9.168, 8.461], [2.01, 2.278, 13.06], [8.311, 9.728, 11.454], [2.26, 3.39, 11.908], [3.836, 0.393, 6.23], [2.869, 3.189, 7.46], [4.345, 4.681, 13.149], [0.127, 3.354, 7.764], [4.308, 6.168, 12.615], [7.943, 5.652, 6.181], [7.91, 9.407, 5.361], [0.873, 9.896, 10.104], [6.96, 10.434, 7.541], [1.881, 7.478, 10.413], [5.672, 6.67, 7.825], [6.789, 10.482, 5.92], [5.194, 10.15, 5.68], [3.39, 9.54, 9.726], [5.398, 7.038, 13.484], [5.534, 3.272, 6.586], [0.74, 10.231, 11.693], [0.074, 8.82, 5.884], [6.182, 8.06, 8.52], [6.534, 6.389, 6.493], [7.602, 4.289, 5.309], [2.514, 9.981, 5.978], [3.943, 3.288, 6.231], [5.358, 0.678, 10.139], [9.007, 8.393, 6.087], [5.662, 0.78, 11.737], [3.984, 0.674, 7.835], [2.973, 6.073, 6.399], [8.116, 2.613, 7.212], [3.692, 1.853, 5.476], [7.187, 0.187, 12.109], [1.768, 4.14, 9.533], [9.042, 3.619, 8.06], [3.614, 4.779, 5.576], [7.008, 1.477, 5.276], [4.788, 6.228, 11.057], [8.846, 6.849, 5.534], [2.837, 6.813, 12.781], [6.684, 4.35, 10.997], [8.65, 8.45, 7.685], [5.913, 5.393, 8.793], [3.909, 0.544, 9.426], [6.218, 5.308, 15.001], [8.28, 4.366, 10.895], [2.806, 3.246, 10.398], [5.393, 4.952, 10.259], [1.336, 8.977, 12.518], [4.282, 3.818, 10.119], [7.038, 2.917, 6.046], [7.958, 9.613, 9.891], [1.665, 5.462, 7.15], [5.542, 2.253, 12.299], [0.434, 5.896, 23.718], [0.295, 1.985, 16.246], [7.875, 10.491, 19.581], [8.074, 7.638, 21.709], [5.354, 0.642, 21.904], [3.182, 4.155, 17.931], [8.118, 2.386, 23.664], [0.361, 4.037, 18.45], [0.429, 2.396, 23.723], [3.418, 9.37, 16.846], [9.978, 2.3, 18.113], [4.96, 3.068, 14.099], [2.408, 7.459, 19.659], [0.427, 9.399, 23.724], [6.826, 4.137, 23.291], [5.415, 7.548, 19.14], [3.505, 7.683, 17.995], [6.285, 6.595, 17.434], [8.797, 3.793, 12.349], [6.434, 1.73, 14.806], [8.074, 4.135, 21.706], [8.118, 9.382, 23.669], [5.353, 4.142, 21.901], [1.576, 7.648, 23.295], [0.104, 0.644, 21.907], [3.181, 0.638, 19.558], [2.824, 7.653, 21.708], [3.869, 2.483, 20.115], [1.488, 0.997, 12.256], [8.074, 0.634, 21.711], [5.353, 7.645, 21.903], [8.917, 2.457, 19.933], [7.429, 4.726, 16.597], [0.102, 7.647, 21.908], [4.238, 2.393, 22.19], [6.825, 7.638, 23.294], [1.471, 9.763, 16.808], [6.678, 4.174, 18.353], [1.574, 0.647, 23.298], [8.123, 5.882, 23.664], [9.489, 2.391, 22.192], [8.418, 2.878, 16.976], [5.677, 2.39, 23.718], [2.87, 9.398, 23.668], [9.578, 9.544, 20.142], [4.068, 6.258, 20.064], [2.228, 3.786, 19.541], [0.302, 9.547, 18.355], [10.178, 5.91, 18.55], [4.346, 9.284, 20.066], [9.164, 0.328, 18.011], [6.989, 3.28, 19.945], [2.825, 4.145, 21.705], [2.875, 5.897, 23.659], [2.872, 2.4, 23.667], [9.491, 5.891, 22.192], [0.621, 7.608, 18.27], [0.803, 2.693, 14.101], [2.051, 3.596, 15.934], [9.487, 9.394, 22.195], [6.823, 0.637, 23.295], [1.815, 9.527, 19.612], [5.681, 5.891, 23.715], [4.242, 5.894, 22.186], [9.011, 6.409, 20.046], [0.103, 4.142, 21.907], [1.423, 5.726, 19.852], [6.506, 1.444, 19.526], [1.579, 4.144, 23.293], [4.237, 9.394, 22.194], [5.676, 9.39, 23.722], [2.824, 0.651, 21.712], [3.266, 3.721, 16.63], [3.876, 0.504, 17.761], [6.599, 7.661, 15.325], [1.107, 2.76, 15.467], [8.976, 5.807, 17.01], [8.567, 4.567, 13.487], [4.073, 9.389, 15.034], [5.739, 8.858, 17.221], [7.298, 8.491, 19.574], [4.427, 3.498, 16.02], [8.398, 3.968, 14.681], [4.833, 10.21, 12.618], [8.468, 5.94, 13.374], [5.941, 9.898, 14.415], [7.743, 7.182, 20.295], [1.436, 1.819, 19.145], [6.086, 6.568, 14.574], [3.314, 2.0, 13.936], [6.238, 7.716, 16.674], [6.678, 6.307, 20.161], [8.615, 1.683, 14.967]]}, "structure_after_r2SCAN": {"cell_angstrom": [10.5, 10.5, 29.0], "elements": "O O Si O O Si O O O O Si Si O Si O O Si Si Si O Si O O O Si Si O O O O Si Si O O O O Si O O O O O Si O Si Si O Si O O O O Si O O O O O O O O Si O Si Si Si O O Si O O O O O Hf O O O O O O Hf Hf Hf Hf O Hf Hf O O O O O O O Hf O Hf O O O O O O Hf O Hf Hf O O Hf O Hf O O O O O Hf Hf Hf O O Hf O O O Hf O O O Hf Hf O O Hf O O O O Hf Hf O O B O O B O B O O O O O O O Ce B O B O B O Ce", "tags": "100111001101111001110010100101000110100000010100001100010110011111110101211221212111122111112222212112211222112221221111111122221112212212112222111111111111111111111", "positions_angstrom": [[0.196, 6.64, 12.38], [4.109, 6.675, 7.405], [1.584, 4.051, 7.928], [9.54, 10.416, 11.944], [8.767, 5.815, 10.84], [1.555, 7.442, 12.037], [2.352, 7.379, 5.652], [8.678, 5.124, 7.545], [2.839, 1.703, 9.974], [8.808, 3.446, 9.656], [1.629, 8.667, 6.372], [9.096, 6.648, 12.191], [7.898, 10.088, 14.957], [1.891, 8.829, 9.535], [8.382, 8.101, 12.106], [1.655, 8.47, 7.998], [7.398, 9.168, 8.461], [1.868, 2.25, 13.075], [8.217, 9.604, 11.502], [2.118, 3.372, 11.924], [3.836, 0.393, 6.23], [2.869, 3.189, 7.46], [4.264, 4.632, 13.168], [0.127, 3.354, 7.764], [4.288, 6.128, 12.644], [7.943, 5.652, 6.181], [7.91, 9.407, 5.361], [0.766, 9.86, 10.12], [6.96, 10.434, 7.541], [1.825, 7.479, 10.43], [5.672, 6.67, 7.825], [6.789, 10.482, 5.92], [5.194, 10.15, 5.68], [3.304, 9.573, 9.75], [5.359, 6.967, 13.581], [5.534, 3.272, 6.586], [0.627, 10.194, 11.708], [0.074, 8.82, 5.884], [6.182, 8.06, 8.52], [6.534, 6.389, 6.493], [7.602, 4.289, 5.309], [2.514, 9.981, 5.978], [3.943, 3.288, 6.231], [5.278, 0.672, 10.213], [9.007, 8.393, 6.087], [5.571, 0.719, 11.816], [3.984, 0.674, 7.835], [2.973, 6.073, 6.399], [8.116, 2.613, 7.212], [3.692, 1.853, 5.476], [7.031, -0.028, 12.174], [1.748, 4.17, 9.533], [9.042, 3.619, 8.06], [3.614, 4.779, 5.576], [7.008, 1.477, 5.276], [4.848, 6.216, 11.115], [8.846, 6.849, 5.534], [2.832, 6.818, 12.775], [6.66, 4.267, 10.969], [8.65, 8.45, 7.685], [5.913, 5.393, 8.793], [3.857, 0.561, 9.433], [6.064, 5.17, 15.08], [8.258, 4.272, 10.924], [2.742, 3.262, 10.431], [5.388, 4.938, 10.263], [1.252, 8.953, 12.535], [4.223, 3.848, 10.191], [7.038, 2.917, 6.046], [7.918, 9.563, 9.923], [1.665, 5.462, 7.15], [5.584, 2.195, 12.404], [0.106, 5.53, 23.924], [0.06, 1.726, 16.292], [7.586, 10.159, 19.753], [7.746, 7.272, 21.915], [5.026, 0.276, 22.11], [3.015, 3.787, 18.103], [7.791, 2.02, 23.869], [0.111, 3.696, 18.564], [0.101, 2.03, 23.929], [3.16, 9.044, 17.026], [9.714, 1.974, 18.192], [4.858, 3.015, 14.157], [2.104, 7.121, 19.856], [0.099, 9.033, 23.93], [6.498, 3.771, 23.497], [5.112, 7.185, 19.341], [3.196, 7.351, 18.185], [6.012, 6.271, 17.583], [8.711, 3.673, 12.393], [6.211, 1.542, 14.91], [7.746, 3.769, 21.911], [7.791, 9.016, 23.875], [5.026, 3.776, 22.107], [1.248, 7.282, 23.501], [-0.224, 0.278, 22.113], [2.861, 0.276, 19.761], [2.496, 7.287, 21.914], [3.534, 2.114, 20.321], [1.353, 0.986, 12.243], [7.746, 0.268, 21.917], [5.026, 7.279, 22.109], [8.649, 2.132, 20.064], [7.179, 4.453, 16.716], [-0.226, 7.281, 22.114], [3.91, 2.027, 22.396], [6.497, 7.272, 23.5], [1.208, 9.422, 17.028], [6.545, 3.826, 18.492], [1.246, 0.281, 23.504], [7.796, 5.516, 23.87], [9.162, 2.025, 22.398], [8.208, 2.578, 16.992], [5.35, 2.024, 23.924], [2.542, 9.032, 23.874], [9.26, 9.201, 20.343], [3.752, 5.906, 20.26], [1.968, 3.434, 19.67], [0.02, 9.219, 18.561], [9.891, 5.56, 18.762], [4.011, 8.901, 20.274], [8.891, 0.009, 18.198], [6.739, 2.957, 20.113], [2.497, 3.779, 21.911], [2.547, 5.531, 23.865], [2.544, 2.034, 23.872], [9.164, 5.525, 22.398], [0.3, 7.272, 18.498], [0.681, 2.553, 14.184], [1.942, 3.195, 16.104], [9.16, 9.028, 22.401], [6.495, 0.271, 23.501], [1.491, 9.178, 19.854], [5.353, 5.525, 23.921], [3.914, 5.528, 22.392], [8.704, 6.037, 20.248], [-0.224, 3.776, 22.113], [1.136, 5.36, 20.024], [6.224, 1.122, 19.739], [1.251, 3.778, 23.499], [3.909, 9.028, 22.399], [5.348, 9.024, 23.927], [2.497, 0.285, 21.917], [3.143, 3.425, 16.778], [3.583, 0.159, 17.975], [6.358, 7.507, 15.558], [0.942, 2.485, 15.564], [8.715, 5.495, 17.196], [8.463, 4.434, 13.542], [3.883, 9.175, 15.23], [5.434, 8.53, 17.509], [6.995, 8.133, 19.79], [4.315, 3.361, 16.124], [8.191, 3.81, 14.713], [4.642, 10.223, 12.694], [8.468, 5.814, 13.454], [5.698, 9.75, 14.487], [7.429, 6.821, 20.5], [1.14, 1.46, 19.273], [5.95, 6.452, 14.714], [3.21, 1.996, 13.902], [5.966, 7.441, 16.894], [6.366, 5.94, 20.365], [8.409, 1.5, 14.966]]}, "run_times": ["melt and quench of 2 cells with the learned potential PET-MAD, 64 runs (165 atoms): 2,127 to 4,550 s each on 4 vCPUs (AMD EPYC, Intel Xeon).", "r²SCAN relaxation, 126 runs (165 atoms): 375 to 9,217 s each on 16 vCPUs (AMD EPYC, Intel Xeon).", "HSE06 single point, 3 runs (165 atoms): 893 to 955 s each on 16 vCPUs (Intel Xeon).", "r²SCAN relaxation, with no result as it passed its time limit: 21,604 s on 16 vCPUs (Intel Xeon)."]}